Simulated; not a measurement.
{"series": "Planar faults in B2 CuPd", "what_changes": "the fault or slip", "about": "These values are gathered from the members' own records, and the series may have further members that aren't given here. A pair of members is compared in the methods that have both. The methods disagree on it if two put it in opposite orders, each by more than any stated margin, and it's otherwise too close to tell if one is within that margin. Signs are counted likewise. A percentage is null where the mean size is within the margin. Agreement between methods doesn't show that they're right.", "quantities": [{"quantity": "the fault's energy, in mJ/m²", "methods_and_checks": ["r²SCAN relaxed a member in the DFT code, with plane waves and PAW, and any other functional is a single point on that structure, scaled to its own volume but for HSE06 and TASK. This method missed its check against measurements. On 15 faults in eight ordered metals the median error was 41% (57 mJ/m²), 13 were too high, seven of them twofold or more, and only 52 of 75 pairs were in the right order."], "members": [{"member": "antiphase boundary on (1 1 0), with a shift of 1/2[1 -1 1]", "r2SCAN": 152.0, "PBEsol": 144.0, "RPBE": 129.0, "LDA": 146.0}, {"member": "antiphase boundary on (1 1 2), with a shift of 1/2[1 1 -1]", "r2SCAN": 203.0, "PBEsol": 200.0, "RPBE": 174.0, "LDA": 208.0}], "agreement": {"margin": 2.0, "all methods": {"on_each_member's_sign": {"agree": 2, "disagree": 0}, "on_each_pair's_order": {"agree": 1, "disagree": 0}}, "PBEsol against r2SCAN": {"on_each_member's_sign": {"agree": 2, "disagree": 0}, "on_each_pair's_order": {"agree": 1, "disagree": 0}, "mean_difference": -5.5, "mean_absolute_difference_as_percent_of_the_mean_size": 3.1, "mean_absolute_difference_in_changes_between_members_as_percent_of_their_mean_size": 9.8}, "RPBE against r2SCAN": {"on_each_member's_sign": {"agree": 2, "disagree": 0}, "on_each_pair's_order": {"agree": 1, "disagree": 0}, "mean_difference": -26.0, "mean_absolute_difference_as_percent_of_the_mean_size": 14.6, "mean_absolute_difference_in_changes_between_members_as_percent_of_their_mean_size": 11.8}, "LDA against r2SCAN": {"on_each_member's_sign": {"agree": 2, "disagree": 0}, "on_each_pair's_order": {"agree": 1, "disagree": 0}, "mean_difference": -0.5, "mean_absolute_difference_as_percent_of_the_mean_size": 3.1, "mean_absolute_difference_in_changes_between_members_as_percent_of_their_mean_size": 21.6}}}]}